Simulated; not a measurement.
{"formula": "EuWO4", "space_group": "I4_1/a", "property": "the electronic and static permittivities, Born charges and optical vibrations at Γ", "method": {"name": "the dielectric response, starting from the crystal as relaxed in PBEsol", "program": "our DFT code", "as_run": ["Our DFT code calculated the response to a field and the vibrations at Γ by perturbation theory in PBEsol, for the relaxed crystal, in its magnetic order. The k-mesh may be coarse for the vibrations. It wasn't refined further, since a small error in their forces would change the static permittivity by under 4%."], "in_general": "Perturbation theory gives the electronic permittivity and, except in most magnets, the Born charges. Where it can't take the ground state's functional, another stands in. Harmonic vibrations give the ions' part. Against measurements, r²SCAN's electronic permittivity was typically 5% off (HSE06's 2%), at worst 31% high or 66% low, and the top frequency 3%. Across 120 crystals, r²SCAN's static permittivity was typically 4% off below 20, and 21% above. Our DFT code gives the electrons' response and force constants. A repeat uses VASP. Our own scripts take slopes where runs give only forces or Berry phases, impose symmetry and sum rules, find the modes, and apply Gonze and Lee's formulas.", "caveats": ["In our tests r²SCAN's ε∞ was 7% above measurement in GaAs, but 29% in Cu₂O, whose band edge has d states."]}, "caution": "Some of these results are doubtful; see the notes after them.", "values": {"electronic_permittivity": null, "static_permittivity": null, "refractive_index": null, "birefringence": null, "lowest_optical_vibration_at_Γ_in_cm⁻¹": null, "highest_vibration_at_Γ_without_the_longitudinal_shift_in_cm⁻¹": null, "highest_vibration_at_Γ_with_the_longitudinal_shift_in_cm⁻¹": null}, "structure": {"origin_choice": 2, "cell": {"a": 5.329, "c": 11.55}, "sites": [["Eu", "4a", 0, 0.25, 0.125], ["W", "4b", 0, 0.25, 0.625], ["O", "16f", 0.1527, 0.01, 0.7098]], "relaxed_in": "PBEsol", "starting_structure": "a calculated one from the Open Quantum Materials Database"}, "notes_on_the_results": {"notes": ["Our DFT code calculated the response to a field and the vibrations at Γ by perturbation theory in PBEsol, for the relaxed crystal, in its magnetic order. The k-mesh may be coarse for the vibrations. It wasn't refined further, since a small error in their forces would change the static permittivity by under 4%.", "This tool's values are printed only as calculated, and are too unsure to count as results. In PBEsol the least direct gap is only 0.15 eV, which is under the limit that we set for relying on the response to a field.", "Electronic permittivity ε∞, with the ions held: 18.35 in the plane of a and b and 13.36 along c, with a mean of 16.68. Well below the gap and above the vibrations, the mean gives a refractive index of 4.085, and the birefringence is 0.629, with the lower index for a field along c. In PBEsol, whose gaps are usually too narrow, the least direct gap is only 0.15 eV, so the index and the figures that follow from it may be too large. In our tests r²SCAN's ε∞ was 7% above measurement in GaAs, but 29% in Cu₂O, whose band edge has d states.", "Born charges in e, as means over directions: Eu +2.38, W +4.75, O −1.78 (principal values −3.30, −1.09 and −0.96).", "Static permittivity, with the ions free and the cell held: 24.4 in the plane of a and b and 18.0 along c, with a mean of 22.3. Of the 5.57 that the ions add to the mean, 2.46 comes from the vibration at 123 cm⁻¹ (kinetic energy 81% O and 18% Eu), 1.05 from that at 201 cm⁻¹ (91% O) and 0.78 from that at 753 cm⁻¹ (88% O and 12% W). The lowest vibration that adds 0.1 or more is at 119 cm⁻¹ (57% Eu and 39% W), and adds 0.16. The polar vibrations' mean frequency, weighted by what each adds and taken over inverse squares, is 159 cm⁻¹.", "Optical vibrations at Γ, without the longitudinal shift, run from 64 to 823 cm⁻¹, and number 33. The lowest one's kinetic energy is 76% W, 13% O and 11% Eu, and the highest one's 100% O. With the field that a long polar wave brings, the polar vibrations reach 777 cm⁻¹ at most, so the highest frequency is still the 823 of one that isn't polar."], "on_the_method": {"caveats": ["This tool's values are printed only as calculated, and are too unsure to count as results.", "In PBEsol, whose gaps are usually too narrow, the least direct gap is only 0.15 eV, so the index and the figures that follow from it may be too large."]}}, "run_times": {"this_calculation": ["Our DFT code, PBEsol DFPT Γ-point phonons, permittivity and Born charges with their ground state (12 atoms, 245 k-points, 864-point k-mesh for the field's response in a reduced basis, spin-polarised): 5.6 min on 16 vCPUs (AMD EPYC)."]}}